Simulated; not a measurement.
{"formula": "NaCeTiO4", "space_group": "P4/nmm", "property": "band gap", "method": {"name": "HSE06, without phonons or spin–orbit coupling", "program": "dft", "known_error": "We have no test on such magnets, and in our tests on 44 magnetic insulators of 3d metals HSE06 missed the measured gap by 0.7 eV on average."}, "notes": ["The remaining notes are on the crystal's structure and ground state.", "r²SCAN+U can choose the wrong magnetic order, or give one to a crystal that really has none."], "caution": "The crystal's structure or ground state is in some doubt; see the notes after the results.", "values": {"band_gap_eV": 1.82, "gap_type": "direct", "valence_top_at": "Γ", "conduction_bottom_at": "Γ", "least_direct_gap_eV": 1.82, "sizes_of_the_largest_moments_within_atomic_spheres_μB": {"Ce": 0.94}}, "structure": {"origin_choice": 2, "cell": {"a": 3.74, "c": 13.113}, "sites": [["Na", "2c", 0.25, 0.25, 0.0819], ["Ce", "2c", 0.25, 0.25, 0.3913], ["Ti", "2c", 0.25, 0.25, 0.7747], ["O", "2c", 0.25, 0.25, 0.5697], ["O", "2c", 0.25, 0.25, 0.9079], ["O", "4f", 0.75, 0.25, 0.2625]], "relaxed_in": "r²SCAN+U (U = 1 eV on Ce and 1.4 eV on Ti)", "starting_structure": "a calculated one, made by putting other elements into a structure from the Materials Project or the Crystallography Open Database and relaxing it with the learned potential PET-OMat"}, "ground_state": {"method": "r²SCAN+U", "program": "dft", "energy_above_hull_meV_per_atom": 15, "band_gap_eV": 0.36, "magnetic_order": "ferromagnetic", "kind_of_order_is_decided_in_this_method": false}, "notes_on_the_results": {"notes": ["Both edges belong to the majority spin.", "The valence bands are as high at Z, to within 0.01 eV.", "The remaining notes are on the crystal's structure and ground state.", "The magnetic order is undecided, since the lowest states are too close to rank with confidence.", "The gap depends on the order: in r²SCAN+U and on the same k-points, another state, with opposed spins and no net moment, has a gap that is 0.06 eV wider.", "An order of the f orbitals strains the crystal by up to 0.3%, which is averaged out in the structure that is given."]}, "run_times": {"this_property": ["HSE06 single point with band energies (14 atoms, 36 k-points, bands at 3 k-points, spin-polarised): 2.9 min on 16 vCPUs (Intel Xeon)."]}}